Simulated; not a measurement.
{"formula": "BaMg11Pd", "space_group": "C2/m", "property": "electric field gradients and quadrupole couplings", "method": {"name": "r²SCAN", "program": "our DFT code", "known_error": "In our tests on 74 crystals, 83 quadrupole couplings of various elements lay typically 10% from the measured ones, and within 25% four times in five, though small ones can be far off."}, "notes": ["The gradients are for atoms at rest. Vzz is the tensor's principal value of largest size. A coupling is the size of eQVzz/h, for the isotope's tabulated quadrupole moment Q (Stone, IAEA, INDC(NDS)-0833, 2021). A site's number counts its element's sites in the structure's order.", "The gradient at Pd is what is left of large parts that cancel. In our repeats of gradients over 0.3 × 10²¹ V/m² that passed our other checks, our DFT code's and VASP's sizes differed by over a quarter at 3 of 36 sites of Pd and 12 of 55 of Pt."], "caution": "Some of these results are doubtful; see the notes after them.", "values": {"sites": {"Ba": {"Vzz_1e21_V_per_m2": 4.49, "asymmetry": 0.41, "isotope": "137Ba", "quadrupole_coupling_size_MHz": 25.6, "highest_NQR_line_MHz": 13.2}, "Mg1": {"Vzz_1e21_V_per_m2": -1.11, "asymmetry": 0.09, "Vzz_axis": "towards a neighbouring Pd", "isotope": "25Mg", "quadrupole_coupling_size_MHz": 5.35, "highest_NQR_line_MHz": 1.6}, "Mg2": {"Vzz_1e21_V_per_m2": 0.48, "asymmetry": 0.29, "Vzz_axis": "at 87° to its shortest bond (to Mg)", "isotope": "25Mg", "quadrupole_coupling_size_MHz": 2.31, "highest_NQR_line_MHz": 0.681}, "Mg3": {"Vzz_1e21_V_per_m2": -1.03, "asymmetry": 0.42, "Vzz_axis": "at 19° to its shortest bond (to Pd)", "isotope": "25Mg", "quadrupole_coupling_size_MHz": 4.95, "highest_NQR_line_MHz": 1.44}, "Mg4": {"Vzz_1e21_V_per_m2": 0.33, "asymmetry": 0.99, "isotope": "25Mg", "quadrupole_coupling_size_MHz": 1.57, "highest_NQR_line_MHz": 0.417}, "Pd": {"Vzz_1e21_V_per_m2": -2.71, "asymmetry": 0.95, "isotope": "105Pd", "quadrupole_coupling_size_MHz": 43.3, "highest_NQR_line_MHz": 11.5}}}, "structure": {"cell": {"a": 5.722, "b": 14.722, "c": 7.812, "beta": 108.76}, "sites": [["Ba", "2a", 0, 0, 0], ["Mg", "2c", 0, 0, 0.5], ["Mg", "4e", 0.25, 0.25, 0], ["Mg", "8j", 0.0972, 0.3935, 0.2356], ["Mg", "8j", 0.1786, 0.1734, 0.3627], ["Pd", "2d", 0, 0.5, 0.5]], "relaxed_in": "r²SCAN", "starting_structure": "a calculated one from the Alexandria database"}, "ground_state": {"method": "r²SCAN", "program": "our DFT code", "energy_above_hull_meV_per_atom": 34, "magnetic_order": "none"}, "notes_on_the_results": {"notes": ["At Mg2, a coarser mesh of k-points changes the gradient by 7%.", "At Mg4, a coarser mesh of k-points changes the gradient by 7%.", "At Ba and Pd, a coarser mesh of k-points may change the gradient by up to a quarter, or by 0.04 × 10²¹ V/m² where it is small.", "Where the asymmetry is near 1, Vzz's sign and axis say little."]}, "run_times": {"this_property": ["Our DFT code, r²SCAN single point with electric field gradients, 2 runs (13 atoms): 12 s (324 k-points) and 23 s (648 k-points) on 16 vCPUs (AMD EPYC)."]}}